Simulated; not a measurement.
{"formula": "NaAc3S4", "space_group": "Pm-3m", "property": "band gap", "method": {"name": "HSE06, without phonons or spin–orbit coupling, but for the values that name the coupling", "program": "dft", "known_error": "In our tests HSE06 closed several narrow gaps, of up to 0.3 eV, and an optical one of 0.75 eV. A zero can also be false where the real crystal has a lower symmetry."}, "notes": ["The calculation keeps the crystal's symmetry, so it could miss a gap that needs orbitals or charges to order, or atoms to pair."], "structure": {"cell": {"a": 6.032}, "sites": [["Na", "1a", 0, 0, 0], ["Ac", "3c", 0, 0.5, 0.5], ["S", "1b", 0.5, 0.5, 0.5], ["S", "3d", 0.5, 0, 0]], "relaxed_in": "r²SCAN+rVV10", "starting_structure": "a calculated one from the Alexandria database"}, "values": {"band_gap_eV": 0.0, "band_gap_with_spin_orbit_eV": 0.0}, "ground_state": {"method": "r²SCAN+rVV10", "program": "dft", "energy_above_hull_meV_per_atom": 0, "band_gap_eV": 0.0, "band_gap_with_spin_orbit_eV": 0.0, "magnetic_order": "none"}, "notes_on_the_results": {"notes": ["When HSE06 is made self-consistent with spin–orbit coupling, there is still no gap."]}, "run_times": {"this_property": ["HSE06 single point with band energies (8 atoms, 5×5×5 k-mesh, bands at 3 k-points): 31 s on 32 vCPUs (Intel Xeon).", "r²SCAN+SOC single point with band energies (8 atoms, 128 k-points, with a search for the band edges over many further k-points): 69 s on 16 vCPUs (Intel Xeon).", "HSE06+SOC single point with band energies (8 atoms, 5×5×5 k-mesh, bands at 1 k-point): 2.6 h on 32 vCPUs (Intel Xeon).", "r²SCAN single point, 2 runs (8 atoms): 6 s (54 k-points) and 18 s (500 k-points) on 4 vCPUs (Intel Xeon).", "r²SCAN single point with band energies (8 atoms, 256 k-points, bands at 72 k-points): 32 s on 4 vCPUs (Intel Xeon).", "Together these used 85 vCPU-hours."]}}